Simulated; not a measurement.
{"formula": "NaSnS2", "space_group": "R-3m", "property": "relaxed structure and formation energy", "method": {"name": "r²SCAN", "program": "dft", "known_error": "On compounds other than oxides and halides in our tests, it missed measured formation enthalpies by 0.06 eV per atom and volumes by 1.6% on average. Its competing phases and elements may have used any of our builds. Put on one zero, their energies agreed within 0.13 meV per atom in nine of ten, but about one magnetic run in fifty ended in another state."}, "notes": ["A learned potential took the relaxation's first steps, and DFT finished it. No distortion of lower symmetry was looked for, except any that an order of spins or orbitals brings, so the crystal may be unstable against one.", "The values with spin–orbit coupling rest on a further run, with no atom moved. All the others leave it out.", "The hull is built from a list of measured and predicted phases of these elements, in the same method. Most of those were relaxed by a learned potential and then loosely by DFT, which in a few left the potential's cell as it was.", "The states at the Fermi level are averaged over about 0.1 eV.", "The formation energy is relative to bcc Na, grey Sn and orthorhombic S₈.", "Our list of phases has no other structure of this formula, so none was compared."], "structure": {"cell": {"a": 3.872, "c": 20.317}, "sites": [["Na", "3a", 0, 0, 0], ["Sn", "3b", 0, 0, 0.5], ["S", "6c", 0, 0, 0.2435]], "relaxed_in": "r²SCAN", "before_relaxation": {"source": "a calculated one from the Materials Project", "space_group": "R-3m", "cell": {"a": 3.907, "c": 20.557}, "sites": [["Na", "3a", 0, 0, 0], ["Sn", "3b", 0, 0, 0.5], ["S", "6c", 0, 0, 0.2432]]}}, "values": {"formation_energy_eV_per_atom": -0.807, "energy_above_hull_meV_per_atom": 90, "cohesive_energy_eV_per_atom": 3.37, "band_gap_eV": 0.0, "states_at_fermi_level_per_eV_per_atom": 0.58, "unenhanced_sommerfeld_coefficient_mJ_per_K2_per_mol_of_atoms": 1.37, "density_g_per_cm3": 3.89, "volume_Å3_per_atom": 21.98, "magnetic_order": "none", "formation_energy_with_spin_orbit_eV_per_atom": -0.801, "band_gap_with_spin_orbit_eV": 0.0, "states_at_fermi_level_with_spin_orbit_per_eV_per_atom": 0.58, "dimensions_of_bonding": 3, "is_polar": false, "nearest_neighbours_Å": {"Sn–S": 2.73, "Na–S": 2.89}, "neighbours": {"Na": "6 S at 2.89 Å [NaS₆ octahedron, angles 84 to 96°]", "Sn": "6 S at 2.73 Å [SnS₆ octahedron]", "S": "3 Sn at 2.73 Å and 3 Na at 2.89 Å"}, "shortest_distances_of_other_pairs_Å": {"Na–Na": 3.87, "Sn–Sn": 3.87}, "lowest_mixture_of_other_formulas": [{"formula": "Na2SnS3", "space_group": "C2/c", "share_of_atoms": 0.75, "formation_energy_eV_per_atom": -1.033, "structure_is_by_analogy": true}, {"formula": "SnS", "space_group": "Pnma", "share_of_atoms": 0.25, "formation_energy_eV_per_atom": -0.488, "structure_is_from": "the Materials Project"}], "energy_above_that_mixture_meV_per_atom": 90}, "notes_on_the_results": {"notes": ["Through its 6 S, Na shares edges with 6 Na and 6 Sn, and corners with 6 Sn. Through its 6 S, Sn shares edges with 6 Na and 6 Sn, and corners with 6 Na.", "The relaxed crystal is itself among the listed phases, one from the Materials Project, and the Materials Project or the COD lists a sample in its space group.", "No lower state came from starting with parallel or opposed spins."]}, "run_times": {"relaxation_and_ground_state": ["r²SCAN single point, 7 runs: from 6 s (4 atoms, 392 k-points, light settings) to 14 s (8 atoms, 196 k-points, spin-polarised, light settings) on 4 vCPUs (AMD EPYC), summing to 66 s.", "r²SCAN relaxation (4 atoms, 500 k-points, 5 steps): 11 s on 4 vCPUs (AMD EPYC).", "r²SCAN relaxation (4 atoms, 2,916 k-points, 6 steps): 16 s on 16 vCPUs (AMD EPYC).", "r²SCAN single point with band energies (4 atoms, 500 k-points, bands at 266 k-points): 12 s on 4 vCPUs (AMD EPYC).", "r²SCAN single point with density of states (4 atoms, 1,728 k-points): 13 s on 4 vCPUs (AMD EPYC).", "r²SCAN+SOC single point with density of states (4 atoms, 1,728 k-points): 10 s on 16 vCPUs (AMD EPYC).", "Together these used 14 vCPU-minutes."]}}